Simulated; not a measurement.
{"formula": "Mg2Si5N8", "space_group": "Cc", "property": "relaxed structure and formation energy", "method": {"name": "r²SCAN", "program": "dft", "known_error": "On compounds other than oxides and halides in our tests, it missed measured formation enthalpies by 0.06 eV per atom and volumes by 1.6% on average. Its competing phases and elements may have used any of our builds. Put on one zero, their energies agreed within 0.13 meV per atom in nine of ten, but about one magnetic run in fifty ended in another state."}, "notes": ["A learned potential took the relaxation's first steps, and DFT finished it. No distortion of lower symmetry was looked for, except any that an order of spins or orbitals brings, so the crystal may be unstable against one.", "The hull is built from a list of measured and predicted phases of these elements, in the same method. Most of those were relaxed by a learned potential and then loosely by DFT, which in a few left the potential's cell as it was.", "A label such as Mg1 counts that element's sites, in the structure's order.", "The formation energy is relative to hcp Mg, diamond Si and N₂ molecules.", "Our list of phases has no other structure of this formula, so none was compared.", "The gap in r²SCAN is typically 20 to 30% too narrow, by our tests."], "values": {"formation_energy_eV_per_atom": -1.273, "energy_above_hull_meV_per_atom": 56, "cohesive_energy_eV_per_atom": 5.61, "band_gap_eV": 3.85, "gap_is_direct": false, "least_direct_gap_eV": 3.94, "density_g_per_cm3": 2.97, "volume_Å3_per_atom": 11.22, "magnetic_order": "none", "dimensions_of_bonding": 3, "is_polar": true, "nearest_neighbours_Å": {"Si–N": 1.69, "Mg–N": 2.08}, "neighbours": {"Mg1": "5 N (4 at 2.08 to 2.33 and 1 at 2.77 Å) [1 more N at 3.26 Å]", "Mg2": "4 N at 2.08 to 2.30 Å [MgN₄, with angles of 74 to 133°]", "Si1, Si3 and Si4": "4 N at 1.72 to 1.78 Å [SiN₄ tetrahedron, angles 99 to 118°]", "Si2 and Si5": "4 N at 1.69 to 1.74 Å [SiN₄ tetrahedron, angles 103 to 123°]", "N1, N2, N7 and N8": "2 Si at 1.69 to 1.77 Å (109 to 127° apart) and 2 Mg at 2.08 to 2.33 Å", "N3, N4 and N5": "3 Si at 1.71 to 1.76 Å", "N6": "3 Si (1 at 1.74, 1 at 1.76 and 1 at 1.78 Å) and 1 Mg at 2.77 Å"}, "shortest_distances_of_other_pairs_Å": {"Si–Si": 2.83, "Mg–Si": 2.87, "Mg–Mg": 2.91}, "lowest_mixture_of_other_formulas": [{"formula": "MgSiN2", "space_group": "Pna2_1", "share_of_atoms": 0.533, "formation_energy_eV_per_atom": -1.369, "structure_is_from": "the Materials Project"}, {"formula": "Si3N4", "space_group": "P6_3/m", "share_of_atoms": 0.467, "formation_energy_eV_per_atom": -1.283, "structure_is_from": "the Materials Project"}], "energy_above_that_mixture_meV_per_atom": 56}, "structure": {"cell": {"a": 14.104, "b": 5.356, "c": 9.542, "beta": 110.98}, "sites": [["Mg", "4a", 0, 0.2368, 0], ["Mg", "4a", 0.0514, 0.2595, 0.6291], ["Si", "4a", 0.0288, 0.2249, 0.3183], ["Si", "4a", 0.2192, 0.0047, 0.0171], ["Si", "4a", 0.2253, 0.3119, 0.271], ["Si", "4a", 0.3319, 0.1856, 0.823], ["Si", "4a", 0.3348, 0.4938, 0.5812], ["N", "4a", 0.0937, 0.0455, 0.4749], ["N", "4a", 0.1007, 0.3964, 0.2335], ["N", "4a", 0.2461, 0.0152, 0.3549], ["N", "4a", 0.2585, 0.2783, 0.1142], ["N", "4a", 0.2898, 0.2257, 0.6319], ["N", "4a", 0.3165, 0.4858, 0.891], ["N", "4a", 0.4561, 0.0886, 0.8958], ["N", "4a", 0.4628, 0.4819, 0.6742]], "relaxed_in": "r²SCAN", "before_relaxation": {"source": "a calculated one from the Open Quantum Materials Database", "space_group": "Cc", "cell": {"a": 14.107, "b": 5.352, "c": 9.546, "beta": 111.06}, "sites": [["Mg", "4a", 0, 0.2365, 0], ["Mg", "4a", 0.0524, 0.2586, 0.6305], ["Si", "4a", 0.0286, 0.2264, 0.3185], ["Si", "4a", 0.2186, 0.0056, 0.0153], ["Si", "4a", 0.2244, 0.3125, 0.2693], ["Si", "4a", 0.3323, 0.1848, 0.8219], ["Si", "4a", 0.3355, 0.494, 0.5803], ["N", "4a", 0.0932, 0.0464, 0.4759], ["N", "4a", 0.0999, 0.399, 0.2328], ["N", "4a", 0.2439, 0.0129, 0.3513], ["N", "4a", 0.2572, 0.281, 0.1115], ["N", "4a", 0.2913, 0.2231, 0.6301], ["N", "4a", 0.3175, 0.487, 0.8896], ["N", "4a", 0.4563, 0.085, 0.8964], ["N", "4a", 0.4637, 0.4845, 0.6747]]}}, "notes_on_the_results": {"notes": ["Through its 5 N, Mg1 shares edges with 2 Mg and 2 Si, and corners with 7 Si. Through its 4 N, Mg2 shares edges with 2 Mg and 1 Si, and corners with 6 Si. Through its 4 N, each Si shares edges with 0 to 2 Mg, and corners with 1 to 4 Mg and 4 to 7 Si (Si–N–Si 109 to 128°).", "No moments survive from a start with parallel spins.", "The band gap is indirect, from a point near k = (0.14, 0, 0.33) to Γ. At their nearest, the two edges' k-points lie 0.26 Å⁻¹ apart. The least direct gap lies at Γ. Here k is in the reciprocal axes of the conventional cell."]}, "run_times": {"relaxation_and_ground_state": ["The learned potential PET-MAD, first guess at the structure, which DFT may not use (30 atoms): 16 s on 4 vCPUs (Intel Xeon).", "r²SCAN single point, 2 runs (30 atoms): 12 s (30 k-points, spin-polarised) and 12 s (120 k-points) on 16 vCPUs (AMD EPYC).", "r²SCAN relaxation (30 atoms, 30 k-points, 5 steps): 14 s on 16 vCPUs (AMD EPYC).", "r²SCAN single point with band energies, 3 runs (30 atoms, 30 k-points): from 12 s (bands at 27 k-points) to 22 s (bands at 87 k-points) on 16 vCPUs (AMD EPYC), summing to 47 s.", "Together these used 24 vCPU-minutes."]}}